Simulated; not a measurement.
{"formula": "MnFeAs", "space_group": "P-62m", "property": "altermagnetism and spin splitting", "method": {"name": "r²SCAN", "program": "dft", "known_error": "Its classing of a given order agreed with a second analysis for all 137 antiferromagnets in our tests, so it is as sure as the calculated order and structure."}, "notes": ["These values belong to the calculated collinear order, which may well not be the real one, and another order would have others.", "The remaining notes are on the crystal's structure and ground state.", "A real form can lie above another if it is made at high pressure or temperature. DFT can also misrank two forms, as r²SCAN puts rutile above anatase, and hcp Co above bcc.", "r²SCAN puts the magnetic metals Cr, Fe and Co too low in energy beside many of their compounds, so one that has been made can seem unstable, most of all where that element is among its competing phases.", "r²SCAN can give a metal moments that are too large, or that the real one lacks, and can choose the wrong order.", "r²SCAN's large moments on Mn made several metals' volumes over 5% too large in our tests."], "caution": "The crystal's structure or ground state is in some doubt; see the notes after the results.", "structure": {"cell": {"a": 6.273, "c": 3.738}, "sites": [["Mn", "3f", 0.4062, 0, 0], ["Fe", "3g", 0.7568, 0, 0.5], ["As", "1a", 0, 0, 0], ["As", "2d", "1/3", "2/3", 0.5]], "relaxed_in": "r²SCAN", "starting_structure": "a measured one from the Crystallography Open Database"}, "values": {"is_altermagnet": false, "largest_spin_moment_within_a_sphere_μB": 3.74}, "measured": ["Measured on FeMnAs (P4/nmm): ordered moment 3.6 μB (for Mn, neutron diffraction).", "Measured on MnFeAs (Cu2Sb type, P4/nmm): ordered moment 3.6 μB (for Mn, M(II) site, mainly Mn)."], "ground_state": {"method": "r²SCAN", "program": "dft", "energy_above_hull_meV_per_atom": 91, "magnetic_order": "antiferromagnetic"}, "notes_on_the_results": {"notes": ["In the calculated order, spins are parallel out to 2.64 Å, and opposed in 2/3 of the Fe–Mn pairs at 2.89 Å and in none at 2.90 Å. The real crystal's pattern can be another.", "It isn't an altermagnet, since a translation takes one spin's atoms to the other's, which makes the two spins' bands the same at every k-point. None of the orders that were searched is one.", "The remaining notes are on the crystal's structure and ground state.", "Its volume ends 6% larger than in the measured structure from which it began, which is beyond the usual error.", "Another structure of this formula, one from the Materials Project in space group P4/nmm, lies 84 meV per atom below the crystal.", "A non-collinear magnetic order, of which none was calculated, is likely to be lower.", "In its magnetic order, a distortion strains the crystal by up to 1.0% and shifts atoms by up to 0.10 Å, which is averaged out in the structure that is given."]}}